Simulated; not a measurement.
{"formula": "C16H16BeN2O3", "space_group": "P-1", "property": "electric field gradients and quadrupole couplings", "method": {"name": "r²SCAN+rVV10", "program": "dft", "known_error": "In our tests on 74 crystals, 83 quadrupole couplings of various elements lay typically 10% from the measured ones, and within 25% four times in five, though small ones can be far off."}, "notes": ["The gradients are for atoms at rest. Vzz is the tensor's principal value of largest size. A coupling is the size of eQVzz/h, for the isotope's tabulated quadrupole moment Q (Stone, IAEA, INDC(NDS)-0833, 2021). A site's number counts its element's sites in the structure's order.", "Our tests had no ²H, and no ¹⁴N in a molecule. Where water or a CH₃, NH₃ or NH₄ group turns, a measured coupling is an average, and can be far smaller.", "The remaining notes are on the crystal's structure and ground state.", "In a crystal of molecules, the gap in r²SCAN+rVV10 was typically 35 to 45% narrower than by G₀W₀ in our tests."], "caution": "Some of these results are doubtful; see the notes after them.", "values": {"sites": {"N1": {"Vzz_1e21_V_per_m2": -5.49, "asymmetry": 0.46, "Vzz_axis": "at 52° to its shortest bond (to C)", "isotope": "14N", "quadrupole_coupling_size_MHz": 2.71, "highest_NQR_line_MHz": 2.35}, "N2": {"Vzz_1e21_V_per_m2": -5.89, "asymmetry": 0.4, "Vzz_axis": "at 53° to its shortest bond (to C)", "isotope": "14N", "quadrupole_coupling_size_MHz": 2.91, "highest_NQR_line_MHz": 2.48}, "H1": {"Vzz_1e21_V_per_m2": 2.68, "asymmetry": 0.05, "isotope": "2H", "quadrupole_coupling_size_MHz": 0.185, "highest_NQR_line_MHz": 0.141}, "H2": {"Vzz_1e21_V_per_m2": 2.68, "asymmetry": 0.08, "isotope": "2H", "quadrupole_coupling_size_MHz": 0.185, "highest_NQR_line_MHz": 0.143}, "H3": {"Vzz_1e21_V_per_m2": 2.94, "asymmetry": 0.08, "isotope": "2H", "quadrupole_coupling_size_MHz": 0.203, "highest_NQR_line_MHz": 0.157}, "H4": {"Vzz_1e21_V_per_m2": 2.47, "asymmetry": 0.07, "isotope": "2H", "quadrupole_coupling_size_MHz": 0.171, "highest_NQR_line_MHz": 0.131}, "H5": {"Vzz_1e21_V_per_m2": 2.8, "asymmetry": 0.07, "isotope": "2H", "quadrupole_coupling_size_MHz": 0.194, "highest_NQR_line_MHz": 0.148}, "H6": {"Vzz_1e21_V_per_m2": 2.6, "asymmetry": 0.06, "isotope": "2H", "quadrupole_coupling_size_MHz": 0.179, "highest_NQR_line_MHz": 0.137}, "H7": {"Vzz_1e21_V_per_m2": 2.64, "asymmetry": 0.06, "isotope": "2H", "quadrupole_coupling_size_MHz": 0.182, "highest_NQR_line_MHz": 0.139}, "H8": {"Vzz_1e21_V_per_m2": 2.86, "asymmetry": 0.05, "isotope": "2H", "quadrupole_coupling_size_MHz": 0.198, "highest_NQR_line_MHz": 0.151}, "H9": {"Vzz_1e21_V_per_m2": 2.54, "asymmetry": 0.06, "isotope": "2H", "quadrupole_coupling_size_MHz": 0.175, "highest_NQR_line_MHz": 0.134}, "H10": {"Vzz_1e21_V_per_m2": 2.86, "asymmetry": 0.05, "isotope": "2H", "quadrupole_coupling_size_MHz": 0.198, "highest_NQR_line_MHz": 0.151}, "H11": {"Vzz_1e21_V_per_m2": 2.89, "asymmetry": 0.06, "isotope": "2H", "quadrupole_coupling_size_MHz": 0.2, "highest_NQR_line_MHz": 0.153}, "H12": {"Vzz_1e21_V_per_m2": 2.89, "asymmetry": 0.08, "isotope": "2H", "quadrupole_coupling_size_MHz": 0.2, "highest_NQR_line_MHz": 0.154}, "H13": {"Vzz_1e21_V_per_m2": 3.59, "asymmetry": 0.13, "isotope": "2H", "quadrupole_coupling_size_MHz": 0.248, "highest_NQR_line_MHz": 0.194}, "H14": {"Vzz_1e21_V_per_m2": 2.79, "asymmetry": 0.07, "isotope": "2H", "quadrupole_coupling_size_MHz": 0.193, "highest_NQR_line_MHz": 0.148}, "H15": {"Vzz_1e21_V_per_m2": 2.88, "asymmetry": 0.07, "isotope": "2H", "quadrupole_coupling_size_MHz": 0.199, "highest_NQR_line_MHz": 0.152}, "H16": {"Vzz_1e21_V_per_m2": 3.72, "asymmetry": 0.12, "isotope": "2H", "quadrupole_coupling_size_MHz": 0.257, "highest_NQR_line_MHz": 0.2}, "Be": {"Vzz_1e21_V_per_m2": -0.167, "asymmetry": 0.21, "isotope": "9Be", "quadrupole_coupling_size_MHz": 0.213, "highest_NQR_line_MHz": 0.108}, "C1": {"Vzz_1e21_V_per_m2": 2.17, "asymmetry": 0.17}, "C2": {"Vzz_1e21_V_per_m2": 1.44, "asymmetry": 0.53}, "C3": {"Vzz_1e21_V_per_m2": 4.42, "asymmetry": 0.35}, "C4": {"Vzz_1e21_V_per_m2": 3.15, "asymmetry": 0.29}, "C5": {"Vzz_1e21_V_per_m2": 2.58, "asymmetry": 0.39}, "C6": {"Vzz_1e21_V_per_m2": 2.61, "asymmetry": 0.36}, "C7": {"Vzz_1e21_V_per_m2": 3.5, "asymmetry": 0.11}, "C8": {"Vzz_1e21_V_per_m2": -3.27, "asymmetry": 0.71}, "C9": {"Vzz_1e21_V_per_m2": 2.09, "asymmetry": 0.28}, "C10": {"Vzz_1e21_V_per_m2": 4.22, "asymmetry": 0.3}, "C11": {"Vzz_1e21_V_per_m2": 1.45, "asymmetry": 0.59}, "C12": {"Vzz_1e21_V_per_m2": 3.47, "asymmetry": 0.12}, "C13": {"Vzz_1e21_V_per_m2": -3.29, "asymmetry": 0.66}, "C14": {"Vzz_1e21_V_per_m2": 2.13, "asymmetry": 0.18}, "C15": {"Vzz_1e21_V_per_m2": 3.51, "asymmetry": 0.21}, "C16": {"Vzz_1e21_V_per_m2": 2.11, "asymmetry": 0.27}, "O1": {"Vzz_1e21_V_per_m2": 13.2, "asymmetry": 0.6, "isotope": "17O", "quadrupole_coupling_size_MHz": 8.2, "highest_NQR_line_MHz": 2.32}, "O2": {"Vzz_1e21_V_per_m2": 13.3, "asymmetry": 0.48, "isotope": "17O", "quadrupole_coupling_size_MHz": 8.25, "highest_NQR_line_MHz": 2.38}, "O3": {"Vzz_1e21_V_per_m2": -13.5, "asymmetry": 0.85, "isotope": "17O", "quadrupole_coupling_size_MHz": 8.34, "highest_NQR_line_MHz": 2.26}}}, "structure": {"cell": {"a": 8.492, "b": 8.662, "c": 10.013, "alpha": 107.33, "beta": 92.21, "gamma": 96.75}, "sites": [["N", "2i", 0.0182, 0.2656, 0.4876], ["N", "2i", 0.2104, 0.0127, 0.4808], ["H", "2i", -0.0013, 0.6422, 0.2967], ["H", "2i", 0.011, 0.9326, 0.3419], ["H", "2i", 0.0719, 0.6764, 0.0683], ["H", "2i", 0.1643, 0.6601, 0.6095], ["H", "2i", 0.1854, 0.6564, 0.8389], ["H", "2i", 0.1777, 0.6593, 0.3983], ["H", "2i", 0.1866, 0.8665, 0.2728], ["H", "2i", 0.2018, 0.25, 0.8971], ["H", "2i", 0.3169, 0.8503, 0.5593], ["H", "2i", 0.3289, 0.5873, 0.0167], ["H", "2i", 0.3619, 0.2051, 0.0887], ["H", "2i", 0.3508, 0.8842, 0.0375], ["H", "2i", 0.3919, 0.525, 0.6106], ["H", "2i", 0.4763, 0.9163, 0.7656], ["H", "2i", 0.4811, 0.4934, 0.1837], ["H", "2i", 0.4753, 0.3281, 0.3742], ["Be", "2i", 0.2072, 0.2105, 0.4814], ["C", "2i", -0.0031, 0.3012, 0.0156], ["C", "2i", 0.0235, 0.2863, 0.2529], ["C", "2i", 0.0468, 0.7, 0.6174], ["C", "2i", 0.0658, 0.6867, 0.8573], ["C", "2i", 0.0731, 0.7196, 0.3896], ["C", "2i", 0.1186, 0.8846, 0.3656], ["C", "2i", 0.1513, 0.2609, 0.9969], ["C", "2i", 0.1813, 0.2483, 0.2349], ["C", "2i", 0.2423, 0.2353, 0.1039], ["C", "2i", 0.3043, 0.9768, 0.5685], ["C", "2i", 0.3994, 0.0978, 0.6816], ["C", "2i", 0.4054, 0.6767, 0.1004], ["C", "2i", 0.4071, 0.2673, 0.6968], ["C", "2i", 0.4176, 0.8429, 0.1117], ["C", "2i", 0.4864, 0.0461, 0.779], ["C", "2i", 0.4904, 0.6223, 0.194], ["O", "2i", 0.2684, 0.2282, 0.3375], ["O", "2i", 0.3213, 0.3212, 0.6129], ["O", "2i", 0.4099, 0.6406, 0.6173]], "relaxed_in": "r²SCAN+rVV10", "starting_structure": "a measured one from the Crystallography Open Database"}, "ground_state": {"method": "r²SCAN+rVV10", "program": "dft", "energy_above_hull_meV_per_atom": 178, "magnetic_order": "none"}, "notes_on_the_results": {"notes": ["By Löwdin's projections, N1's p orbital along the axis of Vzz holds 1.46 electrons, and the two across it 1.23 each on average; N2's p orbital along the axis of Vzz holds 1.47 electrons, and the two across it 1.23 each on average. These counts move charge from anions to cations, so they compare only between sites with like neighbours, and to about 0.03 electron. In our tests such counts followed large changes of a gradient, but not always those of about 10%.", "Where the asymmetry is near 1, Vzz's sign and axis say little."]}, "run_times": {"this_property": ["r²SCAN+rVV10 single point with electric field gradients (76 atoms, 72 k-points): 32 s on 16 vCPUs (Intel Xeon).", "r²SCAN+rVV10 single point (76 atoms, 72 k-points): 54 s on 16 vCPUs (AMD EPYC).", "Together these used 23 vCPU-minutes."]}}